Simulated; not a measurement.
{"formula": "Ga4SbAs3", "space_group": "P-43m", "property": "point defect", "of": {"defect": "Mg on Ga's site"}, "method": {"name": "r²SCAN+rVV10 supercell at one k-point, searched from several starting structures in PBEsol, corrected for its size, and set against HSE06's band edges, with the energies of the states that are stable or nearly so from a larger supercell of 96 atoms", "program": "VASP 6.6.1, with our DFT code for the band edges and the permittivity, and pydefect 0.10.1 for the correction", "known_error": "Twenty-four acceptors' levels were 0.26 eV from measured ones on average, and mostly too deep; formation energies were 0.5 eV off for Schottky and Frenkel pairs, nearly all in halides, and a like calculation of neutral oxygen vacancies was 0.8 eV off; those tests had no larger supercell, with which 21 acceptors' error fell from 0.22 to 0.16 eV."}, "notes": ["Only the nearest neighbours are listed, so longer bonds may be left out.", "The remaining notes are on the crystal's structure and ground state.", "With spin–orbit coupling a gap in r²SCAN+rVV10 is usually too narrow, so it needn't be nearer the real one than the gap without."], "caution": "Some of these results are doubtful; see the notes after them.", "values": {"host_band_gap_eV": 0.83, "stable_charges": [0, -1], "transition_levels": [{"charges": "0/-1", "above_valence_band_eV": 0.03, "below_conduction_band_eV": 0.8, "kind": "shallow acceptor"}], "formation_energy_with_fermi_level_at_valence_band_top_eV": {"0": 1.0, "-1": 1.03}, "formation_energy_with_fermi_level_in_mid_gap_eV": 0.62, "growth_for_these_energies": {"favours_the_defect": "most", "chemical_potentials_from_elements_at_0_K_eV": {"Mg": -0.99, "Ga": -0.41}, "in_equilibrium_with": ["the phases into which the crystal would decompose, in its place", "elemental Sb", "solid GaAs from the Materials Project", "solid Mg₃As₂ from the Materials Project"]}}, "structure": {"cell": {"a": 5.764}, "sites": [["Ga", "4e", 0.2584, 0.2584, 0.2584], ["Sb", "1a", 0, 0, 0], ["As", "3c", 0, 0.5, 0.5]], "relaxed_in": "r²SCAN+rVV10", "starting_structure": "an ordered model of a disordered alloy, made by putting other elements into a structure from the Materials Project or the Crystallography Open Database and relaxing it with the learned potential PET-OMat"}, "ground_state": {"method": "r²SCAN+rVV10", "program": "our DFT code", "energy_above_hull_meV_per_atom": 29, "magnetic_order": "none"}, "notes_on_the_results": {"notes": ["Charges from +1 to −1 were calculated, in a supercell of 48 atoms whose images lie 10.0 Å apart. There, at one mean-value k-point, away from Γ, VASP relaxed eight defect structures with PBEsol, and then, with r²SCAN+rVV10, the best at each charge that the defect held. A relaxation stops, often at its first step in the second functional, once it is predicted to gain under 4 meV more in the first or 8 meV in the second, and that gain is counted. One that runs out of steps may have up to 50 meV left. The size correction (after Kumagai and Oba) uses a static permittivity of 13.4, from our DFT code's perturbation theory with r²SCAN. That functional gives this crystal a direct gap of only 0.49 eV, so the permittivity is a rough one, from a coarse k-mesh that avoids the points of high symmetry.", "Aligned by the mean electrostatic potential, HSE06's valence-band top lies 0.15 eV below r²SCAN+rVV10's, and its conduction-band bottom 0.24 eV above r²SCAN+rVV10's, whose gap is 0.45 eV with the supercell's settings. These values leave out spin–orbit coupling, which narrows the ground state's gap by 0.14 eV. Unless it is said below, a deep level stays put while those edges move, so its depth changes by that edge's shift.", "With r²SCAN+rVV10, VASP also relaxed the states that are stable or nearly so in a larger supercell, of 96 atoms whose images lie 14.1 Å apart, and corrected them likewise. That changed their energies by 0.00 eV at −1. The results include those changes, while the structures and any other state's energy are the first cell's. Counting from the valence-band top, the first cell alone gave (0/−1) shallow, about 0.028 eV from the valence-band top by a hydrogen-like model.", "The level (0/−1) is shallow: no deeper state of its hole was found by a search that began in PBEsol, and a hydrogen-like model with a calculated band mass of 0.37 free-electron masses binds it by roughly 0.028 eV.", "At a charge of −1, it has 3 As at 2.54 Å and 1 Sb at 2.68 Å, where Ga had 3 As at 2.47 Å and 1 Sb at 2.58 Å.", "These energies put the crystal 29 meV per atom above its competing phases of other formulas, which is within the functional's error, so it is taken as level with them, which narrows the chemical potentials' range or fixes them.", "The remaining notes are on the crystal's structure and ground state.", "In r²SCAN+rVV10, a gap as narrow as this crystal's is often half the real one, or less."]}, "run_times": {"this_property": ["Our DFT code, r²SCAN single point, 2 runs (8 atoms): 6 s (54 k-points) and 8 s (256 k-points) on 4 vCPUs (AMD EPYC).", "Our DFT code, r²SCAN single point with band energies, 3 runs (8 atoms): from 4 s (5×5×5 k-mesh, bands at 4 k-points) to 14 s (128 k-points, bands at 48 k-points) on 4 vCPUs (AMD EPYC), summing to 25 s.", "Our DFT code, HSE06 single point with band energies (8 atoms, 5×5×5 k-mesh, bands at 1 k-point): 26 s on 16 vCPUs (AMD EPYC).", "Our DFT code, r²SCAN DFPT permittivity and Born charges with their ground state (8 atoms, 54 k-points): 3.7 min on 4 vCPUs (Intel Xeon Platinum 8259CL).", "Our DFT code, r²SCAN DFPT Γ-point phonons with their ground state (8 atoms, 54 k-points): 6.3 min on 4 vCPUs (AMD EPYC 9R45).", "pydefect, finite-size charge corrections, 8 runs: 2 to 3 s each on 4 vCPUs (AMD EPYC), summing to 19 s.", "Its runs, timed or not, include those on the perfect crystal, and any on an element, but not those behind its hull of competing phases."]}}